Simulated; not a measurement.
{"formula": "Y2Zr", "space_group": "I4/mmm", "property": "magnetic ground state among collinear orders", "method": {"name": "r²SCAN", "program": "dft", "known_error": "On metals with no moment on V to Ni or in an f shell in our tests, it told rightly whether a magnet has a net moment or is an antiferromagnet in 4 of 7, gave moments to 7 of 18 that have no magnetic order, and made weak magnets' moments several times too large. Its competing phases and elements may have used any of our builds. Put on one zero, their energies agreed within 0.13 meV per atom in nine of ten, but about one magnetic run in fifty ended in another state."}, "notes": ["The moments are spins alone, and a site's is that within a sphere whose radius is about 0.4 of its atom's shortest bond.", "r²SCAN can give a metal moments that are too large, or that the real one lacks, and can choose the wrong order."], "caution": "Some of these results are doubtful; see the notes after them.", "values": {"magnetic_order": "antiferromagnetic", "kind_of_order_is_decided_in_this_method": true, "net_moment_μB_per_formula_unit": 0.0, "site_moments_μB": {"Y": [0.05, -0.05], "Zr": [0.67, -0.67]}, "list_of_orders": [{"order": "the ground state's order (spins opposed in all of the Zr–Zr pairs at 3.44 Å)", "energy_meV_per_magnetic_atom": -21}, {"order": "no moments", "energy_meV_per_magnetic_atom": 0}]}, "structure": {"cell": {"a": 3.46, "c": 14.943}, "sites": [["Y", "4e", 0, 0, 0.346], ["Zr", "2a", 0, 0, 0]], "relaxed_in": "r²SCAN", "starting_structure": "a calculated one from the Alexandria database"}, "ground_state": {"method": "r²SCAN", "program": "dft", "energy_above_hull_meV_per_atom": 130}, "notes_on_the_results": {"notes": ["By their coarse meshes of k-points, the list's energies can be several meV off.", "Another structure of this formula, one built by analogy with a form of Sc₂Zr, in space group C2/m, lies 35 meV per atom below the crystal.", "Spins are opposed in all of the Zr–Zr pairs at 3.46 Å and in none at 4.89 Å. The spins form alternating (110) layers, 2.4 Å apart.", "This is the lowest state found from ten collinear starts. The list's distances and energies, per Zr, are from rougher runs with fewer k-points, on the structure relaxed from parallel spins. With the two compared states relaxed and with the full k-points, this state lies 21 meV per Zr below the state without moments."]}}